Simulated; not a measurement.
{"formula": "Ta3S5", "space_group": "P1", "property": "surface energy and work function", "of": {"face": "(1 -1 3)", "terminations": ["2 S (out of 5 S), with 5 Ta at 1.73 Å beneath it as cut", "3 S (out of 5 S), with TaS5 at 0.30 Å beneath it as cut"], "pattern": "1 of 2 that end so"}, "method": {"name": "r²SCAN on a slab", "program": "dft", "known_error": "In our r²SCAN tests, work functions were 0.2 eV too low on average and up to 0.7 (37 faces of 16 crystals), and five elements' mean surface energies within 21% of measurement; compounds' are untested."}, "notes": ["Those differ slightly, which adds to the error of any difference between the runs, and can by itself fail a check.", "The surface stress is rough: in our test on one face of a metal, it went from 0.8 to 1.9 N/m with the mesh and the thickness.", "The cut shares one plane's atoms unevenly between the two sides, and a face that ends in a whole plane can have very different values.", "The cut breaks 12.4 Ta–S (2.37 to 2.54 Å) and 10.1 Ta–Ta (3.22 to 3.38 Å) bonds per nm², for the two new faces together.", "The slab's two sides differ, so its energy and stress are their means, and any pair of numbers is in the order of the terminations.", "The slab is bare and stoichiometric. A learned potential (PET-OMat) chose its cut and starting positions, from which r²SCAN relaxed it, with its middle held. A reconstruction may have been missed, and no other thickness was tried.", "The values leave out spin–orbit coupling."], "caution": "Some of these results are doubtful; see the notes after them.", "structure": {"cell": {"a": 5.796, "b": 7.132, "c": 7.891, "alpha": 108.34, "beta": 97.19, "gamma": 105.59}, "sites": [["Ta", "1a", 0, 0, 0], ["Ta", "1a", 0.0739, 0.3143, 0.78], ["Ta", "1a", 0.1974, 0.3949, 0.3997], ["Ta", "1a", 0.4051, 0.7927, 0.7963], ["Ta", "1a", 0.5998, 0.1948, 0.1924], ["Ta", "1a", 0.8027, 0.5905, 0.5953], ["S", "1a", 0.0356, 0.6508, 0.91], ["S", "1a", 0.1034, 0.9507, 0.6907], ["S", "1a", 0.2348, 0.0425, 0.2973], ["S", "1a", 0.303, 0.3566, 0.093], ["S", "1a", 0.451, 0.4371, 0.7016], ["S", "1a", 0.5007, 0.7469, 0.4939], ["S", "1a", 0.6341, 0.8428, 0.0991], ["S", "1a", 0.7022, 0.1538, 0.8893], ["S", "1a", 0.8192, 0.2231, 0.4875], ["S", "1a", 0.9029, 0.5516, 0.2956]], "relaxed_in": "r²SCAN", "starting_structure": "a guess, made by putting other elements into another crystal's structure, and relaxing or resizing it with learned potentials", "slab": {"atoms": 80, "thickness_A": 11.3, "surface_cell": {"a": 7.89, "b": 16.72, "gamma": 102.5}}}, "values": {"mean_surface_energy_J_per_m2": 1.05, "work_function_eV": [4.94, 4.69], "mean_tensile_surface_stress_averaged_over_directions_N_per_m": 1.1, "outer_atoms_move_out_from_slab_middle_A": [{"S": -0.05}, {"S": {"least": 0.02, "greatest": 0.77}}]}, "ground_state": {"method": "r²SCAN", "program": "dft", "energy_above_hull_meV_per_atom": 0, "magnetic_order": "none"}, "notes_on_the_results": {"notes": ["Relaxing forms new Ta–S bonds of 2.41 Å in place of severed ones.", "It moves S atoms by up to 2.2 Å, so the values are of a face that has rearranged, and may no longer end as it was cut.", "Another cut of this face gives 1.17 J/m², as the mean of its two sides.", "The remaining notes are on the crystal's structure and ground state.", "The ground state's bands, in r²SCAN, touch or overlap only slightly, and that functional can close a real gap."]}, "run_times": {"this_property": ["The learned potential PET-OMat, first guess at the structure, which DFT may not use (16 atoms): 10 s on 4 vCPUs (Intel Xeon).", "The learned potential PET-OMat, screening and relaxations of candidate slabs, 3 runs (at most 112 atoms): from 99 s (1 face) to 6.8 min (22 faces) on 16 vCPUs (Intel Xeon), summing to 10 min.", "r²SCAN relaxation in a fixed cell, 5 runs (cell with vacuum): from 95 s (32 atoms, 35 k-points, 7 steps) to 13 min (80 atoms, 15 k-points, 19 steps) on 16 vCPUs (AMD EPYC), summing to 27 min.", "r²SCAN single point, 9 runs: from 68 s (16 atoms, 696 k-points) to 2.9 min (80 atoms, 28 k-points, cell with vacuum) on 16 vCPUs (AMD EPYC), summing to 18 min.", "r²SCAN relaxation in a fixed cell (80 atoms, 12 k-points, cell with vacuum, 12 steps): 48 min on 16 vCPUs (AMD EPYC).", "r²SCAN single point (80 atoms, 24 k-points, cell with vacuum): 9.2 min on 16 vCPUs (AMD EPYC).", "Together these used 30 vCPU-hours.", "These runs were for 6 cuts of its faces together."]}}